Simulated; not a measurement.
{"material": "amorphous Ti₄₉B₃₁Ta₂₀", "family": "amorphous metals", "design": {"base": "Ti", "second": "Ta", "second_percent": 20, "third": "B", "third_percent": 31, "fourth": null, "fourth_percent": 0}, "nominal_atomic_percent": {"B": 31.0, "Ta": 20.0, "Ti": 49.0}, "method": "One cell of this glass, which learned potentials quenched from the melt and DFT then relaxed. One cell's values scatter about the glass's. So fast a quench leaves more disorder than a real glass has, and the composition may really crystallise or unmix. VASP then calculated the cells in r²SCAN at one k-point, without spin. A cell counts as relaxed if no force is over 0.15 eV/Å. For the moduli, our DFT code relaxed the atoms of this cell further, to a tolerance of 0.01 eV/Å, in r²SCAN at one k-point, at VASP's volume and with spin treated as in VASP. No atom moved by more than 0.08 Å. Our DFT code then relaxed the atoms again under each of six strains, at ±1%. A cell gives no moduli if an atom then moves by over 0.15 Å. One k-point is coarse for a metal, so a finer mesh could move the moduli either way. The moduli are Voigt's averages, an upper bound. Neighbours are counted within the mean of their solid-angle shells (but within 0.4 Å of the sum of their covalent radii for a pair of B or P with B, Si, P or Ge), and their means are over the atoms. The mean bond length averages each kind of bond's median. The formation energy is from the elements' crystals and molecules, whose runs had their own cutoff and k-meshes, with no correction.", "check_against_measurements": {"summary": "Against measurements on amorphous metals, this method's mean error, and its root-mean-square error in a change, were: density 3% high and 9% (31 cases); Young's modulus 9% low and 17% (58 cases, and 2 with no value). Over amorphous materials of all sorts, they were 1% high and 2% for 50 bond lengths, and 1% high and 13% for 53 coordination numbers. No formation energy or thermal conductivity was compared. Magnetisations were compared almost only for alloys rich in Fe, Co and Ni. The spins start parallel, so a dilute alloy can keep a moment here and really be no ferromagnet, as Co₄₅Y₅₅ did, with 0.12 T. Moduli for which DFT relaxed the atoms under strain, as here, weren't compared with measurements. In those that were, a learned potential proposed how the atoms shift, which relaxes them less fully, and so gives stiffer values. So this record's method is probably further below measured moduli, on average, than that comparison shows.", "properties": {"density": {"bar": "missed, with an error in a change of 9%, against a bar of 5.5% and 80% for predicting no change", "least_change_taken_as_resolved": "10%"}, "Young's modulus": {"bar": "unchecked", "least_change_taken_as_resolved": "22%"}}}, "atoms_in_the_cell": {"B": 32, "Ta": 20, "Ti": 50}, "density_g_per_cm3": 7.524, "youngs_modulus_gpa": 143.396, "mean_coordination": 11.686, "mean_bond_length_angstrom": 2.695, "formation_energy_ev_per_atom": -0.263, "bulk_modulus_gpa": 157.701, "shear_modulus_gpa": 53.17, "failures": [], "structure_from_the_learned_potential": {"cubic_cell_side_angstrom": 11.248, "positions_angstrom": {"B": [[7.296, 1.487, 9.915], [1.425, 10.869, 9.814], [0.312, 2.646, 5.574], [1.474, 0.755, 2.112], [8.669, 1.933, 6.52], [0.436, 0.801, 9.114], [8.205, 9.197, 8.538], [2.803, 6.47, 6.676], [11.221, 5.38, 8.069], [7.526, 2.81, 3.198], [4.135, 9.46, 9.825], [0.343, 9.145, 3.858], [3.038, 10.832, 5.492], [9.042, 9.329, 1.394], [2.132, 7.845, 1.71], [0.857, 4.414, 10.807], [2.959, 10.365, 9.142], [7.966, 1.443, 0.272], [8.145, 5.057, 7.511], [1.645, 3.989, 1.244], [6.636, 7.444, 11.083], [6.19, 0.1, 6.013], [8.174, 4.489, 0.578], [4.491, 0.571, 5.453], [9.586, 0.796, 0.577], [9.832, 6.484, 3.146], [1.559, 7.899, 3.354], [7.094, 1.605, 6.181], [7.912, 3.095, 10.645], [4.383, 1.594, 10.992], [4.42, 9.752, 2.19], [6.031, 3.916, 3.43]], "Ta": [[11.055, 6.654, 10.207], [3.211, 2.198, 1.484], [2.949, 1.425, 9.125], [8.411, 11.167, 5.12], [10.627, 11.025, 2.5], [7.34, 9.007, 6.336], [1.44, 4.685, 6.08], [0.831, 0.179, 4.736], [4.001, 7.596, 3.058], [7.223, 3.834, 5.473], [2.326, 6.068, 0.505], [6.675, 8.892, 1.723], [3.722, 4.067, 7.607], [2.318, 8.6, 5.373], [0.6, 2.003, 0.115], [7.945, 0.314, 2.321], [8.897, 8.263, 10.534], [3.391, 8.035, 8.224], [11.094, 7.97, 1.744], [2.076, 5.697, 8.938]], "Ti": [[3.39, 0.624, 3.489], [5.505, 3.183, 9.82], [3.934, 3.115, 4.613], [6.051, 1.492, 4.087], [9.206, 7.016, 7.985], [9.286, 2.758, 1.518], [4.69, 6.087, 10.008], [8.94, 8.668, 3.635], [6.575, 6.92, 3.879], [1.109, 2.725, 3.264], [2.143, 9.836, 2.51], [0.847, 3.15, 8.578], [5.188, 1.898, 7.168], [4.374, 5.456, 4.936], [5.333, 0.088, 9.758], [3.039, 3.715, 10.59], [7.606, 0.152, 7.958], [10.787, 5.006, 1.413], [6.193, 8.475, 9.095], [7.969, 10.623, 10.71], [7.384, 5.544, 9.962], [8.517, 6.744, 1.254], [8.55, 6.365, 5.55], [10.634, 1.048, 6.994], [10.349, 9.948, 8.725], [10.905, 10.353, 11.234], [9.858, 4.28, 9.874], [1.522, 10.479, 7.439], [2.96, 11.007, 0.241], [4.93, 7.73, 5.98], [9.477, 2.157, 4.371], [1.763, 8.641, 10.444], [4.299, 8.362, 0.416], [11.214, 7.019, 4.832], [8.176, 4.855, 2.934], [6.158, 5.837, 7.478], [2.445, 1.731, 6.296], [0.694, 7.583, 7.55], [10.429, 9.366, 6.017], [9.584, 1.537, 9.692], [4.452, 10.367, 7.278], [6.348, 2.951, 1.262], [3.967, 4.597, 2.29], [1.702, 5.656, 3.216], [5.468, 0.237, 1.342], [10.574, 4.487, 4.217], [7.593, 3.029, 8.205], [9.93, 3.923, 6.84], [5.418, 9.928, 4.26], [5.968, 5.895, 1.27]]}}, "structure_relaxed_by_dft": {"cubic_cell_side_angstrom": 11.195, "positions_angstrom": {"B": [[7.271, 1.371, 9.658], [1.528, 10.612, 9.71], [0.339, 2.617, 5.554], [1.385, 0.841, 2.29], [8.737, 1.867, 6.493], [0.594, 0.815, 9.463], [8.448, 9.042, 8.216], [1.819, 6.509, 5.645], [11.151, 5.288, 8.334], [7.551, 2.701, 3.136], [4.121, 8.882, 9.009], [10.454, 9.786, 4.135], [2.955, 10.807, 5.596], [8.916, 9.243, 1.244], [2.567, 8.639, 1.328], [0.98, 4.507, 11.101], [3.191, 10.234, 9.483], [7.786, 1.413, 0.144], [8.04, 5.019, 7.27], [1.78, 4.116, 1.486], [6.592, 7.354, 10.788], [6.25, 0.092, 5.895], [7.769, 4.42, 0.436], [4.483, 0.528, 5.444], [9.458, 0.843, 0.532], [9.672, 6.561, 3.242], [1.839, 7.681, 2.721], [7.145, 1.558, 6.135], [7.812, 3.028, 10.519], [4.32, 1.538, 11.094], [3.886, 9.704, 2.019], [6.106, 3.868, 3.421]], "Ta": [[11.054, 6.644, 10.357], [3.249, 2.183, 1.732], [2.951, 1.37, 9.244], [8.53, 11.189, 4.953], [10.401, 0.029, 2.407], [7.365, 9.025, 6.139], [1.482, 4.485, 6.512], [0.686, 0.202, 4.951], [4.121, 7.517, 2.814], [7.206, 3.802, 5.434], [2.294, 6.327, 0.79], [6.645, 8.771, 1.474], [3.823, 3.929, 7.852], [2.671, 8.527, 5.081], [0.517, 2.251, 0.515], [7.755, 0.326, 2.209], [8.794, 8.182, 10.323], [3.5, 7.28, 7.45], [10.977, 8.029, 1.723], [2.078, 5.624, 9.174]], "Ti": [[3.321, 0.385, 3.512], [5.521, 3.062, 9.898], [4.051, 3.13, 4.788], [5.92, 1.516, 4.014], [9.189, 6.823, 7.955], [9.084, 2.824, 1.381], [4.572, 6.3, 9.907], [8.587, 8.655, 3.465], [6.515, 6.421, 3.637], [1.116, 2.836, 3.44], [1.545, 9.813, 2.928], [0.798, 3.158, 8.983], [5.255, 1.758, 7.25], [4.052, 5.687, 5.146], [5.281, 11.127, 9.749], [3.194, 3.798, 10.886], [7.716, 0.027, 7.824], [10.93, 5.061, 1.82], [6.319, 8.307, 8.678], [7.993, 10.565, 10.592], [7.252, 5.446, 9.718], [8.537, 6.543, 1.104], [8.507, 6.417, 5.457], [10.751, 1.118, 7.171], [10.584, 9.772, 8.847], [10.862, 10.364, 11.141], [9.821, 4.293, 10.241], [1.718, 10.149, 7.463], [2.629, 10.91, 0.547], [5.279, 7.802, 5.519], [9.557, 2.35, 4.306], [1.904, 8.439, 10.051], [4.466, 8.673, 0.02], [0.062, 7.663, 4.513], [8.254, 4.764, 2.977], [6.026, 5.749, 7.23], [2.527, 1.68, 6.424], [0.648, 7.335, 7.421], [10.074, 9.398, 6.359], [9.615, 1.596, 9.679], [4.555, 10.162, 7.159], [6.224, 2.875, 1.325], [4.072, 4.64, 2.469], [1.87, 5.602, 3.538], [5.321, 0.114, 1.328], [10.728, 4.852, 4.674], [7.588, 3.003, 8.131], [9.917, 3.843, 7.085], [5.617, 9.951, 3.986], [5.878, 5.795, 1.034]]}}, "run_times": ["tight r²SCAN relaxation in our DFT code, 6 runs (98 to 102 atoms): 24 to 42 s each on 16 vCPUs (AMD EPYC).", "r²SCAN relaxations in our DFT code at a strain of each sign, 22 runs (98 to 102 atoms): 40 to 164 s each on 16 vCPUs (AMD EPYC, Intel Xeon)."]}